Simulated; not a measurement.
{"formula": "CrRhAs2", "space_group": "Pmn2_1", "property": "magnetic ground state among collinear orders", "method": {"name": "r²SCAN", "program": "dft", "known_error": "On metals of V to Ni other than oxides and halides in our tests, it told rightly whether a magnet has a net moment or is an antiferromagnet in 82 of 96, made strong magnets' net moments 14% too large on average, and gave moments to 13 of 22 that have no magnetic order. Its competing phases and elements may have used any of our builds. Put on one zero, their energies agreed within 0.13 meV per atom in nine of ten, but about one magnetic run in fifty ended in another state."}, "notes": ["The moments are spins alone, and a site's is that within a sphere whose radius is about 0.4 of its atom's shortest bond.", "A label such as As1 counts that element's sites, in the structure's order.", "The polarisation is averaged over about 0.1 eV.", "Moments that are too large can reverse the polarisation's sign, as they do in iron.", "r²SCAN puts the magnetic metals Cr, Fe and Co too low in energy beside many of their compounds, so one that has been made can seem unstable, most of all where that element is among its competing phases.", "In our tests r²SCAN made most magnetic metals' net moments too large, a few by over half. A weak moment can be several times too large, and even a large one may not be real."], "caution": "Some of these results are doubtful; see the notes after them.", "structure": {"cell": {"a": 3.664, "b": 5.596, "c": 6.152}, "sites": [["Cr", "2a", 0, 0.2417, 0], ["Rh", "2a", 0, 0.7462, 0.0967], ["As", "2a", 0, 0.0605, 0.3795], ["As", "2a", 0, 0.5458, 0.7143]], "relaxed_in": "r²SCAN", "starting_structure": "a calculated one from the Open Quantum Materials Database"}, "values": {"magnetic_order": "ferromagnetic", "kind_of_order_is_decided_in_this_method": true, "net_moment_μB_per_formula_unit": 2.58, "magnetisation_T": 0.48, "site_moments_μB": {"Cr": 2.71, "Rh": -0.05, "As1": -0.14, "As2": -0.12}, "spin_polarisation_at_fermi_level_percent": 15, "list_of_orders": [{"order": "parallel spins", "energy_meV_per_magnetic_atom": 0}, {"order": "spins opposed in half of the Cr–Cr pairs at 3.66 Å, 1/4 at 4.49 Å, 1/4 at 4.60 Å and half at 5.60 Å", "energy_meV_per_magnetic_atom": 82}, {"order": "spins opposed in none of the Cr–Cr pairs at 3.66 Å, none at 4.49 Å, all at 4.60 Å and all at 5.60 Å", "energy_meV_per_magnetic_atom": 84}, {"order": "spins opposed in none of the Cr–Cr pairs at 3.66 Å, all at 4.49 Å, none at 4.60 Å and all at 5.60 Å", "energy_meV_per_magnetic_atom": 95}, {"order": "spins opposed in all of the Cr–Cr pairs at 3.66 Å, half at 4.49 Å, half at 4.60 Å and none at 5.60 Å", "energy_meV_per_magnetic_atom": 143}]}, "ground_state": {"method": "r²SCAN", "program": "dft", "energy_above_hull_meV_per_atom": 28}, "notes_on_the_results": {"notes": ["By their coarse meshes of k-points, the list's energies can be several meV off.", "This is the lowest state found from 13 collinear starts. The list's distances and energies, per Cr, are from rougher runs with fewer k-points, on the structure relaxed from parallel spins. With the two compared states relaxed and with the full k-points, the best other state of short period (spins opposed in none of the pairs at 3.66 Å, half at 4.49 Å, half at 4.60 Å and all at 5.60 Å) lies 105 meV per Cr higher. An order that turns over less often, as with two layers up and two down, or unevenly, as with one spin in four, lies closer to parallel spins, at +82 meV per Cr in the rougher runs, but isn't counted as the best other state. At least one more order whose period is longer than the shortest in its direction lies closer too, and isn't counted either. The list leaves out further states, from +108 up."]}}